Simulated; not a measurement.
{"formula": "Sr2NBr", "space_group": "R-3m", "property": "large polarons", "method": {"name": "r²SCAN, by Fröhlich's model and Feynman's solution of it, from the band masses, the Born charges and the vibrations at Γ", "program": "dft", "known_error": "In our tests on six simple semiconductors and halides, the electrons' coupling lay within 20% of the value that follows from measurements in five (listed by Devreese, arXiv:cond-mat/0004497) and was half of it in CuCl (whose measured phonon we took from memory), and holes, edges of d or f bands and compounds of Pb, Bi or Po weren't tested."}, "notes": ["Spin–orbit coupling is left out. Where an edge is made of the levels of Br, other than s levels, it can change that carrier's mass severalfold, and the other values change with the mass.", "Masses are in electron masses, at the polar phonons' energy from each band edge, and α is the Fröhlich coupling. The model leaves out short-range forces, which can trap a carrier whatever its α.", "Here k is in the reciprocal vectors of the cell that is given.", "The remaining notes are on the crystal's structure and ground state.", "The gap in r²SCAN is typically 20 to 30% too narrow, by our tests."], "values": {"electron_frohlich_coupling": 2.09, "electron_polaron_binding_meV": 86, "electron_polaron_mass_m_e": 0.85, "hole_frohlich_coupling": 7.24, "hole_polaron_binding_meV": null, "hole_polaron_mass_m_e": null, "mean_longitudinal_polar_phonon_meV": 40}, "structure": {"cell": {"a": 3.932, "c": 21.985}, "sites": [["Sr", "6c", 0, 0, 0.2728], ["N", "3a", 0, 0, 0], ["Br", "3b", 0, 0, 0.5]], "relaxed_in": "r²SCAN", "starting_structure": "a measured one from the Crystallography Open Database"}, "ground_state": {"method": "r²SCAN", "program": "dft", "energy_above_hull_meV_per_atom": 0, "magnetic_order": "none"}, "notes_on_the_results": {"notes": ["ε∞ is 4.54 and ε₀ is 13.6, and 1/ε∞ − 1/ε₀, as a mean over directions, is 0.145. The longitudinal polar modes that screen most lie between 17 and 54 meV. One mean stands for them only roughly.", "Electrons, at the zone-boundary point k = (0, 0.5, 1): the conductivity mass is 0.54, and α uses ⟨√m⟩² = 0.58. Summed over the polar modes, α is 2.09, and with a mean phonon of 40 meV the length √(ħ/2mω) is 12.8 Å. The polaron is bound by 86.4 meV, and its mass is 0.85. By direction and band, the masses run from about 0.40 to 1.4 or more, so one mass stands for them only roughly. Another valley at Γ, 0.14 eV further from the gap, is left out.", "Holes, at the zone-boundary point k = (0, 0.5, 1): the conductivity mass is 10, and α uses ⟨√m⟩² = 7.0, over 2 bands. Summed over the polar modes, α is 7.24, and with a mean phonon of 40 meV the length √(ħ/2mω) is 3.7 Å. The polaron is bound by 339 meV, and its mass is 270. With the band's anisotropy, the coupling adds to the polaron's mass, to first order, as α = 9.25 would in a round band. The bands' mixing, which is left out, would make the polaron heavier. By direction and band, the masses run from about 1.3 to 27 or more, so one mass stands for them only roughly. The polaron's binding and mass count as no value, since so strongly coupled a carrier may well trap itself and hop, which a large polaron's model doesn't describe. Many carriers would lie further from the edge than the band was followed, so the conductivity mass and the polaron's mass are rough.", "Each band within 0.12 eV of an edge is calculated out to 0.4 Å⁻¹ from it, and interpolated smoothly between the calculated directions. The conductivity mass is from the carriers' mean squared speed in those bands, by Boltzmann's weights. Their kT is set to two fifths of the phonons' energy, so that a parabolic band's current would be carried at that energy.", "For the coupling and the range of masses, a band is taken as a parabola in each direction, which understates α and the polaron's mass where it flattens further out. Where it doesn't reach the phonons' energy, the parabola is fitted where it comes nearest to that, and is rough. In the coupling, a split-off band counts by its Boltzmann factor at 300 K, or is left out if it's over 0.04 eV away and flat in some direction. A polaron's mass is the conductivity mass times the factor that Feynman's whole solution gives for the ellipsoid that best fits its band."]}, "run_times": {"this_property": ["r²SCAN DFPT Γ-point phonons, permittivity and Born charges with their ground state (4 atoms, 196 k-points, further k-points of its own for the field's response): 25 s on 4 vCPUs (AMD EPYC).", "r²SCAN single point with band energies, 4 runs (4 atoms, 108 k-points): from 4 s to 6 s (both of those: bands at 3 k-points) on 4 vCPUs (AMD EPYC), summing to 21 s.", "Together these used 3.1 vCPU-minutes."]}}